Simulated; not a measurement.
{"formula": "La2MgIr4As3", "space_group": "P-4m2", "property": "relaxed structure and formation energy", "method": {"name": "r²SCAN", "program": "our DFT code", "known_error": "On compounds other than oxides and halides in our tests, it missed measured formation enthalpies by 0.06 eV per atom and volumes by 1.6% on average. Its competing phases and elements may have used any of our builds. Put on one zero, their energies agreed within 0.13 meV per atom in nine of ten, but about one magnetic run in fifty ended in another state."}, "notes": ["A learned potential took the relaxation's first steps, and DFT finished it. No distortion of lower symmetry was looked for, except any that an order of spins or orbitals brings, so the crystal may be unstable against one.", "The values with spin–orbit coupling rest on a further run, with no atom moved. All the others leave it out. In our tests on six compounds, our DFT code and VASP differed by 0.01 eV per atom on average in the coupling's effect on the formation energy.", "The hull is built from a list of measured and predicted phases of these elements, in the same method. Most of those were relaxed by a learned potential and then loosely by DFT, which in a few left the potential's cell as it was.", "In our tests the cohesive energies of 22 transition metals missed by 0.4 eV per atom on average, and a compound carries its elements' errors in proportion.", "The states at the Fermi level are averaged over about 0.1 eV.", "A label such as Ir1 counts that element's sites, in the structure's order.", "Our list of phases has no other structure of this formula, so none was compared."], "structure": {"cell": {"a": 4.156, "c": 10.873}, "sites": [["La", "2g", 0, 0.5, 0.252], ["Mg", "1a", 0, 0, 0], ["Ir", "1c", 0.5, 0.5, 0.5], ["Ir", "1d", 0, 0, 0.5], ["Ir", "2g", 0, 0.5, 0.8524], ["As", "1b", 0.5, 0.5, 0], ["As", "2g", 0, 0.5, 0.6304]], "relaxed_in": "r²SCAN", "before_relaxation": {"source": "a calculated one from the Alexandria database", "space_group": "P-4m2", "cell": {"a": 4.177, "c": 10.966}, "sites": [["La", "2g", 0, 0.5, 0.2529], ["Mg", "1a", 0, 0, 0], ["Ir", "1c", 0.5, 0.5, 0.5], ["Ir", "1d", 0, 0, 0.5], ["Ir", "2g", 0, 0.5, 0.8528], ["As", "1b", 0.5, 0.5, 0], ["As", "2g", 0, 0.5, 0.6309]]}}, "values": {"formation_energy_eV_per_atom": -0.849, "energy_above_hull_meV_per_atom": 83, "cohesive_energy_eV_per_atom": 5.52, "band_gap_eV": 0.0, "states_at_fermi_level_per_eV_per_atom": 0.34, "unenhanced_sommerfeld_coefficient_mJ_per_K2_per_mol_of_atoms": 0.81, "density_g_per_cm3": 11.46, "volume_Å3_per_atom": 18.78, "magnetic_order": "none", "formation_energy_with_spin_orbit_eV_per_atom": -0.831, "band_gap_with_spin_orbit_eV": 0.0, "states_at_fermi_level_with_spin_orbit_per_eV_per_atom": 0.34, "dimensions_of_bonding": 3, "is_polar": false, "nearest_neighbours_Å": {"Ir–As": 2.41, "Mg–Ir": 2.63, "La–Ir": 3.15}, "neighbours": {"La": "8 Ir (4 at 3.15 and 4 at 3.40 Å), 6 As (4 at 3.20 and 2 at 3.44 Å) and 2 Mg at 3.44 Å [LaAs₆ trigonal prism; 1 more As at 4.11 Å]", "Mg": "4 Ir at 2.63 Å, 4 As at 2.94 Å and 4 La at 3.44 Å", "Ir1 and Ir2": "4 As at 2.52 Å, 4 Ir at 2.94 Å and 4 La at 3.40 Å [IrAs₄ tetrahedron]", "Ir3": "3 As (1 at 2.41 and 2 at 2.63 Å), 2 Mg at 2.63 Å and 4 La at 3.15 Å", "As1": "4 Ir at 2.63 Å, 4 Mg at 2.94 Å and 4 La at 3.44 Å [distorted AsIr₄Mg₄La₄ cuboctahedron]", "As2": "5 Ir (1 at 2.41 and 4 at 2.52 Å) and 4 La at 3.20 Å"}, "lowest_mixture_of_other_formulas": [{"formula": "LaAs", "space_group": "Fm-3m", "share_of_atoms": 0.4, "formation_energy_eV_per_atom": -1.838, "structure_is_from": "the Materials Project"}, {"formula": "MgIr3", "space_group": "Imm2", "share_of_atoms": 0.35, "formation_energy_eV_per_atom": -0.28, "structure_is_by_analogy": true}, {"formula": "IrAs2", "space_group": "P2_1/c", "share_of_atoms": 0.15, "formation_energy_eV_per_atom": -0.555, "structure_is_from": "the Materials Project"}, {"formula": "MgIr7", "space_group": "Fm-3m", "share_of_atoms": 0.1, "formation_energy_eV_per_atom": -0.155, "structure_is_from": "Alexandria"}], "energy_above_that_mixture_meV_per_atom": 83}, "notes_on_the_results": {"notes": ["Through its 6 As, La shares faces with 2 La, edges with 2 La, 2 Mg and 9 Ir, and corners with 8 La (La–As–La 129 to 133°), 4 Mg and 10 Ir. Through its 4 As, Mg shares edges with 4 La, 4 Mg and 4 Ir, and corners with 8 La, 4 Mg (Mg–As–Mg 180°) and 8 Ir. Through their 4 As, Ir1 and Ir2 each share edges with 4 La and 4 Ir, and corners with 8 La and 8 Ir (Ir–As–Ir 111 to 124°). Through its 3 As, Ir3 shares edges with 5 La and 2 Mg, and corners with 2 La, 4 Mg and 10 Ir (Ir–As–Ir 105 to 124°).", "The formation energy is relative to double hcp La, hcp Mg, fcc Ir and black As (not its usual form).", "No lower state came from starting with parallel or opposed spins."]}, "run_times": {"relaxation_and_ground_state": ["The learned potential PET-MAD, first guess at the structure, which DFT may not use (10 atoms): 15 s on 4 vCPUs (AMD EPYC).", "Our DFT code, r²SCAN single point, 9 runs (10 atoms): from 12 s (196 k-points, light settings) to 40 s (196 k-points, spin-polarised, light settings) on 4 vCPUs (AMD EPYC), summing to 3.3 min.", "Our DFT code, r²SCAN single point, 3 runs (20 atoms, spin-polarised, light settings): from 23 s (98 k-points) to 36 s (108 k-points) on 16 vCPUs (AMD EPYC), summing to 83 s.", "Our DFT code, r²SCAN relaxation (10 atoms, 196 k-points, 6 steps): 28 s on 4 vCPUs (AMD EPYC).", "Our DFT code, r²SCAN single point with band energies (10 atoms, 256 k-points, bands at 115 k-points): 13 s on 16 vCPUs (AMD EPYC).", "Our DFT code, r²SCAN single point with density of states (10 atoms, 147 k-points, 1,176-point k-mesh for the density of states): 28 s on 4 vCPUs (AMD EPYC).", "Our DFT code, r²SCAN+SOC single point with density of states (10 atoms, 147 k-points, 1,176-point k-mesh for the density of states): 39 s on 16 vCPUs (AMD EPYC).", "Together these used 54 vCPU-minutes."]}}